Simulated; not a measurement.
{"material": "amorphous Si₅₈Mg₃₄Ca₈ oxynitride with 24% N", "nominal_atomic_percent": {"Ca": 3.32, "Mg": 14.1, "N": 14.04, "O": 44.47, "Si": 24.06}, "how_its_cells_were_made": "The learned potential PET-MAD-S 1.6 cooled 6 melts of about 100 atoms (starting temperature 3700 to 4100 K) at 81 to 90 K/ps, with its pressure corrected to DFT's, to 45% of their starting temperature, and then to 300 K in a few ps. VASP, in r²SCAN+rVV10 without spin, then relaxed each glass's atoms and volume at 0 K. Springs kept the hot anions from pairing. So fast a quench leaves more disorder than a real glass has, and the composition may really crystallise or unmix.", "cell": "Number 1 of 6. One cell's values scatter about the glass's.", "atoms_in_the_cell": {"Ca": 3, "Mg": 14, "N": 14, "O": 44, "Si": 24}, "structure": {"method": "A learned potential's quench, last relaxed in r²SCAN+rVV10 by our DFT code.", "cubic_cell_side_angstrom": 10.693, "positions_angstrom": {"Ca": [[8.08, 10.63, 4.85], [7.26, 4.41, 3.15], [5.68, 2.42, 6.44]], "Mg": [[9.39, 8.12, 0.43], [6.36, 2.09, 9.94], [2.87, 9.84, 6.11], [10.29, 6.08, 8.49], [4.49, 5.46, 9.48], [1.54, 7.13, 10.64], [3.52, 2.19, 10.13], [4.8, 7.56, 4.47], [7.52, 0.34, 1.7], [8.41, 1.22, 7.57], [5.95, 9.53, 6.65], [8.28, 8.66, 8.19], [3.93, 4.72, 4.1], [0.74, 9.4, 8.77]], "N": [[10.22, 0.08, 3.9], [6.58, 5.07, 7.03], [9.78, 1.81, 8.96], [1.85, 1.22, 4.99], [1.8, 10.55, 2.37], [1.85, 2.65, 7.01], [1.38, 8.53, 4.03], [0.71, 2.37, 2.62], [1.83, 4.08, 4.41], [8.7, 4.69, 9.17], [7.85, 7.25, 9.89], [10.33, 0.62, 0.77], [10.24, 3.5, 0.43], [3.96, 9.5, 4.22]], "O": [[4.6, 1.26, 3.06], [2.29, 7.83, 6.38], [3.29, 3.88, 9.05], [1.26, 10.53, 7.26], [10.5, 6.33, 0.17], [8.36, 5.33, 1.14], [9.12, 3.96, 6.84], [5.64, 0.38, 5.46], [6.2, 4.93, 10.23], [5.08, 3.9, 2.77], [6.22, 7.74, 5.96], [3.1, 6.52, 4.34], [7.81, 9.21, 0.92], [4.01, 6.87, 8.23], [9.73, 3.59, 4.28], [7.78, 0.9, 10.49], [3.79, 9.3, 10.24], [5.76, 5.78, 4.46], [7.79, 2.18, 5.48], [3.2, 8.31, 1.92], [0.3, 6.42, 5.25], [1.78, 1.99, 0.02], [7.13, 2.69, 8.19], [0.04, 5.09, 2.52], [9.53, 9.77, 9.35], [4.23, 9.69, 7.57], [1.27, 7.35, 8.67], [4.02, 3.22, 5.42], [3.37, 6.61, 0.09], [5.01, 2.32, 0.63], [9.42, 7.34, 7.17], [0.54, 4.25, 8.78], [6.2, 9.29, 9.34], [8.24, 6.12, 5.1], [7.77, 10.15, 7.05], [4.82, 0.93, 9.17], [2.11, 5.36, 7.2], [6.54, 10.16, 3.22], [7.01, 2.2, 2.34], [5.59, 7.83, 0.8], [9.38, 8.37, 4.62], [10.35, 8.83, 2.05], [10.09, 1.61, 6.24], [1.04, 9.04, 0.01]], "Si": [[2.01, 3.96, 8.06], [0.62, 10.01, 1.24], [0.95, 0.93, 3.52], [1.75, 7.14, 4.94], [4.7, 10.02, 9.08], [7.75, 4.19, 7.78], [9.94, 3.4, 9.44], [2.46, 2.87, 5.35], [2.55, 6.86, 7.7], [9.22, 2.89, 5.63], [5.39, 2.43, 2.2], [6.67, 6.16, 5.78], [0.99, 1.26, 6.54], [10.5, 9.15, 3.7], [9.33, 0.6, 10.06], [10.01, 5.05, 1.08], [5.18, 0.0, 3.93], [2.67, 9.27, 3.13], [7.65, 5.59, 10.27], [6.83, 8.41, 10.62], [9.51, 7.03, 5.57], [0.5, 3.83, 3.49], [4.01, 8.01, 0.56], [0.51, 2.15, 0.95]]}}, "density": {"method": "The volume that VASP's r²SCAN+rVV10 gave after the learned potential's quench.", "known_error": "It was 4% from the measured density (root mean square) in 45 oxide glasses and dense films.", "g_per_cm3": 2.76}, "thermal_conductivity": {"method": "Calculated by the harmonic theory of Allen and Feldman, in r²SCAN+rVV10 without spin, by our plane-wave PAW DFT code. That relaxed the cell's atoms again at its volume, to 0.003 eV/Å, and found its force constants by perturbation theory, at 500 eV and Γ. They were interpolated to 4×4×4 wavevectors, with the long-ranged forces of the Born charges. A mode's diffusivity sums its couplings to the others by the heat flux, and we gave that sum's delta function a Gaussian's standard deviation of 1.5 meV, which is four spacings of the lower half of the modes. The modes have Bose–Einstein statistics, and the structure is frozen at every temperature. Anharmonicity, the long free paths of sound waves, any electrons' heat and a film's interfaces are left out.", "known_error": "It usually reads low, and it failed its check on films. For about 55 bulk oxide glasses at room temperature, it gave a median 0.8 of the measured value, and 0.65 to 1.1 for eight in ten. About a quarter of those were measured as diffusivities, which we multiplied by our own heat capacities. For 19 oxide and nitride films the median was 0.8 too, but that range was 0.5 to 1.6, and it predicted the changes between one laboratory's films no better than assuming none. In–Zn and In–Ga–Zn oxides read 0.45 to 0.75, and no oxide of Hf or Zr could be checked. Other temperatures are nearly unchecked, and the cold values can be much lower still, as Si₃N₄'s was at 100 K.", "at_300_k_w_per_m_k": 1.1, "along_x_y_and_z_at_300_k_w_per_m_k": [1.11, 1.04, 1.14], "by_temperature_w_per_m_k": {"100 K": 0.49, "150 K": 0.726, "200 K": 0.893, "250 K": 1.01, "300 K": 1.1, "400 K": 1.21, "500 K": 1.27, "600 K": 1.32}}, "dielectric_response": {"method": "Perturbation theory in r²SCAN+rVV10 by our DFT code, on a shifted 2×2×2 mesh, with the ions' part from the harmonic modes at Γ. One soft mode can dominate that part in a cell.", "known_error": "These weren't themselves checked against measurements. In 356 oxide cells both constants were a median 2% above those of a method in VASP, whose static constant erred by about 25% against measured oxides. That one was 1.6 to 1.8 times too high for five of nine films with much La or Zr, and only 0.4 to 0.6 of the four highest measured constants, those of Nb₂O₅, SrTa₂O₆, LaLuO₃ and a bismuth borate.", "electronic_dielectric_constant": 2.83, "static_dielectric_constant": 7.62, "mean_born_charges_e": {"Ca": 2.37, "Mg": 2.06, "N": -2.15, "O": -1.79, "Si": 3.05}}, "run_times": ["r²SCAN+rVV10 relaxation, perturbation theory with a field and Allen–Feldman sums in our DFT code (99 atoms): 424 s on 16 vCPUs (AMD EPYC)."]}